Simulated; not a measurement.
{"formula": "Ca2Ir5B4", "space_group": "Fmmm", "property": "orbital make-up of the electronic states", "method": {"name": "r²SCAN, with Löwdin's projections of the states", "program": "our DFT code", "known_error": "In our tests on 61 crystals, our DFT code and VASP agreed within 0.05 eV on a centre and 1 point on a share nine times in ten, but another choice of orbitals often changes a share by 10 to 60% of itself, and typically moves a centre by 0.1 eV, or by 0.3 for an early metal's d and 0.7 for a metal's p."}, "notes": ["Our DFT code projects the states on free atoms' orbitals, made orthogonal by Löwdin's method, and our own script averages over energy, so counts and shares are approximate.", "A shell's centre is the mean energy of the middle 80% of its filled states, over all its element's atoms, and its marks are the means around their 10% and 90% points. Its count includes its share of the bonds, so a formally empty shell has one too.", "Energies are from the Fermi level, and states are counted down to −12 eV, or −17 for B 2p. A shell may have gaps between its marks, so its centre is a mean and needn't be a level. Weight in a distant band can pull a mark far out, and the centre too.", "Densities of states are of both spins, and are converged to about 5%, except beside narrow peaks and in dips. Those at the Fermi level are averaged over about 0.1 eV, so beside a steep edge they take in its tail.", "The rest of the states lies in shells that aren't named, such as most elements' outer s, or in no orbital, as between the atoms. Most metals' empty p shells aren't projected on, so their neighbours' counts and shares take in part of that weight.", "The empty d shell of Ca is projected on for the shares, and not for the counts.", "The d shell of Ca is wide enough to take in part of the neighbours' states, so its weight at the Fermi level can be too high.", "These states are calculated without spin–orbit coupling, which would split Ir 5d."], "structure": {"cell": {"a": 5.499, "b": 9.816, "c": 11.273}, "sites": [["Ca", "8i", 0, 0, 0.3597], ["Ir", "4a", 0, 0, 0], ["Ir", "8e", 0.25, 0.25, 0], ["Ir", "8f", 0.25, 0.25, 0.25], ["B", "16m", 0, 0.1586, 0.1319]], "relaxed_in": "r²SCAN", "starting_structure": "a calculated one, made by putting other elements into a structure from the Materials Project or the Crystallography Open Database and relaxing it with the learned potential PET-OMat"}, "values": {"filled_shells": {"Ir 5d": {"electrons_per_atom": 8.0, "centre_eV": -3.32, "lower_mark_eV": -6.7, "upper_mark_eV": -0.9}, "B 2p": {"electrons_per_atom": 2.6, "centre_eV": -4.32, "lower_mark_eV": -7.1, "upper_mark_eV": -0.9}}, "states_at_the_fermi_level_per_eV_per_atom": 0.36, "mean_states_per_eV_per_atom_in_ranges_from_the_fermi_level": {"−1.5 to 0 eV": 0.67, "−0.3 to 0 eV": 0.44, "0 to 0.3 eV": 0.18, "0 to 1.5 eV": 0.14}, "shares_at_the_fermi_level_percent": {"Ir 5d": 50, "B 2p": 29, "Ca 3d": 8, "the rest": 13}, "states_at_the_fermi_level_per_eV_per_atom_of_its_element": {"Ca 3d": 0.15, "Ir 5d": 0.4, "B 2p": 0.29}}, "ground_state": {"method": "r²SCAN", "program": "our DFT code", "energy_above_hull_meV_per_atom": 10, "magnetic_order": "none"}, "notes_on_the_results": {"notes": ["Within 1.5 eV of the Fermi level the density of states, per eV and atom and averaged over about 0.1 eV, is highest (0.99) at −1.10 eV. Within 1.5 eV of the Fermi level it is lowest (0.075) at +0.60 eV."]}, "run_times": {"this_property": ["Our DFT code, r²SCAN single point with density of states, 2 runs (11 atoms, 8×8×8 k-mesh, 15×15×15 k-mesh for the density of states): 32 to 36 s each on 16 vCPUs (AMD EPYC).", "Of these, the runs added for the analysis of the shells (methods run: r²SCAN) used 8.5 vCPU-minutes.", "Of these, the runs added for the analysis of the Fermi level (methods run: r²SCAN) used 9.6 vCPU-minutes.", "A calculation may also rest on runs that weren't added for it."]}}